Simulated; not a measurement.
{"material": "amorphous SiO₂/largely crystalline HfO₂ with an oxide layer of 75% Sn and 25% Mo", "family": "dipole layers between amorphous silica and largely crystalline hafnia", "design": {"dopant": "Sn", "codopant": "Mo", "share": 25}, "added_cations_1e14_per_cm2": {"Mo": 1.81, "Sn": 5.44}, "method": "Learned potentials made this structure. NEP89 quenched the two films, and PET-MAD relaxed them, and then, with every mass set to 25 u, melted the middle of the stack at 5000 K, held it at 3200 K for 4.5 ps, cooled it to 1400 K in 9 ps and then to 100 K, and relaxed it. r²SCAN at 500 eV (PAW, Γ point, dipole correction) then relaxed it for up to 12 steps, towards 0.12 eV/Å. Atoms tagged 0 stayed where the potentials put them, and those tagged 2 moved as one body. The undoped stacks' and crystalline oxides' values were calculated beforehand in the DFT code, with the same PAW files. A threshold shift is the vacuum step of a blank, which is the same stack with a layer of HfO₂, less this stack's.", "check_against_measurements": "This method missed its check: for six elements, differences between mean shifts were 0.32 V off, where 0.25 was allowed and predicting no change gives 0.44. That supports a large change's direction, and not its size. The other quantities are unchecked. No measured shift was compared for Mo. No measured shift was compared for Sn.", "limits": "There is no silicon channel, gate metal or fixed charge, and the layer was put at the interface by hand. The potentials have no explicit long-range electrostatics. PET-MAD's energies favour large dipoles more than r²SCAN's do, so it probably exaggerates differences between layers. The slab's free faces can set its gap. The melt's height is fixed by an assumed volume for each oxide, which the added thickness mostly repeats.", "note": "This is one small glass. Its step scatters from glass to glass by 0.6 to 1.2 V, depending on the layer, so only the mean of many is a prediction. A state's shares are as the DFT code divides it among the atoms, and another division would give other shares.", "zero_of_the_shifts": "The blank only adds HfO₂ to HfO₂, which should shift nothing, yet its vacuum step lies 0.26 ± 0.05 V from that of the stack with no layer, for an unknown cause. So the zero of these shifts is unsure by about that much, and those from the blank were mostly more negative than the measured ones. This layer's mean shift is negative from the blank and positive from the stack with no layer, so the calculation doesn't show which way it moves a threshold.", "threshold_shift_of_all_cells_V": {"mean": -0.128, "standard_error": 0.074, "cells": 120, "mean_from_the_stack_with_no_layer": 0.146}, "r2SCAN": {"vacuum_step_hafnia_less_silica_eV": -0.124, "slab_gap_eV": 2.095, "highest_filled_state_shares": {"Si": 0.0, "O": 0.96, "Hf": 0.04, "Mo": 0.0, "Sn": 0.0}, "lowest_empty_state_shares": {"Si": 0.04, "O": 0.56, "Hf": 0.03, "Mo": 0.09, "Sn": 0.28}, "threshold_shift_V": -1.655, "largest_force_left_eV_per_angstrom": 0.118, "dopants": {"Mo": {"effective_coordination_number": 3.81, "oxygen_bond_angstrom": 1.786, "share_of_its_oxygens_on_Si": 0.0, "share_of_its_oxygens_on_Hf": 0.78}, "Sn": {"effective_coordination_number": 4.8, "oxygen_bond_angstrom": 2.021, "share_of_its_oxygens_on_Si": 0.57, "share_of_its_oxygens_on_Hf": 0.43}}, "Si_O_Si_bridges": 42, "oxygens_on_one_Si": 12, "O_O_bonds": 0}, "structure_from_the_learned_potentials": {"cell_angstrom": [10.5, 10.5, 30.0], "elements": "Si O O Si O O O O O O O O O O Si O O O O Si O Si O Si O O O Si O O Si O Si Si O O O O O Si O O Si Si Si Si Si O O O O O O Si Si O O O Si Si Si Si O O O O O O Si Si O O O O O Hf O O Hf Hf O O O Hf Hf O Hf O Hf O O Hf O O O O O O O O O O Hf Hf O Hf O Hf Hf Hf O O Hf O O O O O O O O Hf O O O O O O Hf O O Hf O Hf Hf O Hf O Hf Hf Hf O O O O O O O O Mo O Sn O O Mo O Sn Sn O Sn O O O O Sn O O O Sn O", "tags": "01100000110010110111111101010010011001101110101111100110110000110000011012222112121222122211122222122121112111112111221112112121122211112221212211111111111111111111111111", "positions_angstrom": [[5.218, 5.362, 8.116], [1.264, 6.43, 11.79], [8.03, 3.816, 9.446], [4.324, 3.213, 6.227], [1.137, 1.319, 6.043], [6.629, 0.207, 6.246], [0.399, 10.289, 8.197], [4.559, 6.758, 7.557], [1.716, 5.532, 9.25], [1.921, 9.38, 12.782], [2.836, 3.386, 5.585], [2.194, 7.564, 6.773], [0.89, 8.13, 9.981], [7.838, 1.337, 8.363], [1.599, 3.883, 9.199], [9.746, 5.986, 10.073], [4.456, 1.588, 6.356], [8.966, 9.065, 9.814], [4.948, 6.999, 11.753], [10.131, 2.089, 11.929], [5.535, 5.51, 9.698], [4.075, 10.101, 9.462], [2.932, 0.685, 9.814], [5.397, 2.578, 11.876], [0.028, 6.51, 5.625], [9.326, 10.035, 12.123], [10.154, 7.907, 7.778], [0.806, 6.493, 10.262], [5.563, 3.87, 5.351], [4.366, 4.037, 7.65], [9.214, 10.399, 13.721], [4.326, 9.26, 6.405], [7.028, 4.199, 6.053], [9.377, 4.679, 9.182], [9.206, 7.566, 12.187], [3.38, 8.829, 8.769], [7.637, 2.713, 6.261], [4.72, 9.565, 10.836], [3.932, 1.835, 11.89], [1.472, 2.885, 6.322], [1.154, 4.489, 14.936], [5.037, 9.107, 13.396], [5.402, 8.551, 11.865], [0.607, 7.782, 6.455], [1.239, 6.094, 15.092], [0.201, 0.11, 6.576], [8.56, 8.841, 11.357], [5.139, 4.186, 11.884], [1.128, 1.575, 11.551], [6.09, 2.07, 13.25], [9.827, 1.452, 13.528], [1.792, 2.91, 7.913], [9.182, 0.542, 6.264], [5.73, 5.594, 11.321], [7.789, 2.224, 9.776], [9.522, 5.233, 7.674], [6.35, 2.149, 10.584], [2.603, 3.309, 10.306], [10.381, 8.952, 9.01], [7.81, 1.194, 6.761], [5.103, 0.162, 6.797], [3.623, 8.076, 7.344], [0.04, 3.595, 9.55], [8.969, 1.77, 10.833], [5.194, 0.178, 8.405], [0.514, 9.245, 5.741], [6.644, 5.122, 7.348], [0.252, 3.848, 5.849], [9.777, 5.136, 6.087], [2.62, 1.816, 10.928], [7.672, 10.374, 14.125], [8.309, 4.967, 5.365], [2.253, 7.121, 14.257], [5.454, 8.414, 22.824], [5.455, 5.695, 22.64], [1.957, 6.95, 24.221], [1.956, 5.696, 22.64], [8.975, 0.123, 16.354], [0.038, 6.545, 18.25], [5.452, 1.694, 24.213], [5.65, 2.804, 19.685], [3.702, 0.401, 24.578], [3.706, 4.467, 20.966], [7.203, 9.532, 23.11], [0.204, 4.287, 23.127], [1.951, 3.17, 22.831], [5.509, 5.179, 20.312], [7.201, 2.842, 24.647], [8.951, 1.694, 24.216], [8.954, 3.173, 22.835], [7.516, 8.672, 18.065], [8.084, 4.567, 17.241], [8.155, 2.564, 18.151], [7.203, 8.096, 24.644], [1.947, 0.446, 22.626], [8.958, 5.701, 22.646], [8.951, 0.448, 22.627], [1.956, 8.416, 22.823], [10.313, 6.566, 14.316], [0.202, 2.841, 24.649], [5.452, 0.444, 22.626], [8.268, 4.701, 14.681], [3.704, 4.284, 23.12], [4.975, 1.189, 20.755], [0.207, 4.397, 20.997], [6.254, 2.062, 17.931], [3.705, 8.098, 24.642], [1.926, 3.548, 20.318], [9.14, 9.121, 19.804], [8.648, 8.424, 16.399], [3.926, 0.327, 14.952], [2.352, 3.992, 18.365], [5.455, 6.948, 24.222], [3.557, 4.808, 15.916], [7.203, 4.38, 21.125], [3.826, 9.92, 20.945], [7.201, 0.4, 24.583], [3.707, 5.653, 24.595], [4.506, 8.65, 17.729], [2.47, 10.127, 18.558], [9.368, 7.048, 19.958], [3.705, 9.533, 23.106], [4.607, 5.375, 18.406], [7.299, 5.286, 18.906], [7.205, 5.653, 24.6], [8.976, 6.444, 16.825], [8.955, 8.419, 22.832], [0.271, 9.573, 20.893], [8.888, 5.16, 20.417], [5.454, 3.169, 22.828], [0.212, 5.654, 24.603], [1.951, 1.694, 24.214], [5.358, 0.329, 18.913], [5.929, 8.76, 19.276], [3.931, 0.152, 17.107], [7.558, 7.672, 14.876], [0.206, 9.535, 23.108], [0.199, 0.4, 24.583], [8.957, 6.951, 24.228], [1.89, 0.265, 20.441], [7.204, 4.287, 23.125], [1.783, 7.014, 19.186], [3.702, 2.842, 24.644], [0.209, 8.097, 24.642], [5.512, 7.133, 20.182], [0.925, 1.892, 19.949], [1.378, 6.597, 16.63], [6.103, 3.774, 16.922], [9.363, 2.986, 16.202], [3.908, 4.102, 17.403], [5.982, 0.574, 16.417], [9.942, 3.608, 14.427], [10.145, 8.536, 17.913], [3.226, 1.931, 20.733], [9.648, 1.364, 17.416], [4.063, 2.166, 17.363], [2.544, 8.16, 17.865], [8.199, 6.355, 13.595], [0.818, 1.413, 17.134], [5.86, 0.506, 14.404], [7.203, 5.762, 11.97], [6.986, 8.743, 11.611], [10.089, 3.632, 12.449], [9.774, 4.708, 18.571], [3.13, 9.063, 14.269], [2.536, 9.241, 16.166], [10.038, 9.21, 14.465], [7.303, 9.46, 20.689], [0.614, 7.905, 12.981], [9.336, 0.445, 18.943]]}, "structure_after_r2SCAN": {"cell_angstrom": [10.5, 10.5, 30.0], "elements": "Si O O Si O O O O O O O O O O Si O O O O Si O Si O Si O O O Si O O Si O Si Si O O O O O Si O O Si Si Si Si Si O O O O O O Si Si O O O Si Si Si Si O O O O O O Si Si O O O O O Hf O O Hf Hf O O O Hf Hf O Hf O Hf O O Hf O O O O O O O O O O Hf Hf O Hf O Hf Hf Hf O O Hf O O O O O O O O Hf O O O O O O Hf O O Hf O Hf Hf O Hf O Hf Hf Hf O O O O O O O O Mo O Sn O O Mo O Sn Sn O Sn O O O O Sn O O O Sn O", "tags": "01100000110010110111111101010010011001101110101111100110110000110000011012222112121222122211122222122121112111112111221112112121122211112221212211111111111111111111111111", "positions_angstrom": [[5.218, 5.362, 8.116], [1.335, 6.396, 11.724], [8.046, 3.822, 9.436], [4.324, 3.213, 6.227], [1.137, 1.319, 6.043], [6.629, 0.207, 6.246], [0.399, 10.289, 8.197], [4.559, 6.758, 7.557], [1.726, 5.543, 9.188], [2.173, 9.311, 12.599], [2.836, 3.386, 5.585], [2.194, 7.564, 6.773], [0.894, 8.139, 9.98], [7.838, 1.337, 8.363], [1.622, 3.897, 9.187], [9.766, 5.994, 10.053], [4.456, 1.588, 6.356], [8.947, 9.023, 9.746], [5.017, 6.968, 11.704], [10.19, 2.114, 11.825], [5.571, 5.474, 9.692], [4.098, 10.088, 9.464], [2.984, 0.698, 9.79], [5.447, 2.551, 11.873], [0.028, 6.51, 5.625], [9.429, 10.033, 11.969], [10.154, 7.907, 7.778], [0.829, 6.49, 10.222], [5.563, 3.87, 5.351], [4.366, 4.037, 7.65], [9.4, 10.372, 13.577], [4.326, 9.26, 6.405], [7.028, 4.199, 6.053], [9.393, 4.68, 9.182], [9.296, 7.565, 12.156], [3.38, 8.829, 8.769], [7.637, 2.713, 6.261], [4.775, 9.546, 10.817], [3.965, 1.847, 11.875], [1.472, 2.885, 6.322], [1.315, 4.442, 14.762], [5.204, 9.037, 13.346], [5.491, 8.507, 11.802], [0.607, 7.782, 6.455], [1.396, 6.042, 14.94], [0.201, 0.11, 6.576], [8.625, 8.807, 11.309], [5.229, 4.161, 11.9], [1.172, 1.569, 11.446], [6.164, 1.981, 13.204], [9.945, 1.446, 13.404], [1.792, 2.91, 7.913], [9.182, 0.542, 6.264], [5.811, 5.563, 11.319], [7.796, 2.229, 9.76], [9.522, 5.233, 7.674], [6.363, 2.14, 10.55], [2.652, 3.334, 10.273], [10.381, 8.952, 9.01], [7.81, 1.194, 6.761], [5.103, 0.162, 6.797], [3.623, 8.076, 7.344], [0.066, 3.606, 9.553], [8.992, 1.78, 10.783], [5.194, 0.178, 8.405], [0.514, 9.245, 5.741], [6.644, 5.122, 7.348], [0.252, 3.848, 5.849], [9.777, 5.136, 6.087], [2.678, 1.836, 10.89], [7.87, 10.328, 14.005], [8.309, 4.967, 5.365], [2.399, 7.077, 14.116], [5.828, 7.959, 22.692], [5.83, 5.24, 22.507], [2.332, 6.494, 24.089], [2.331, 5.241, 22.507], [9.154, -0.149, 16.319], [0.257, 6.329, 18.141], [5.826, 1.239, 24.081], [5.997, 2.509, 19.58], [4.077, -0.054, 24.445], [4.068, 4.021, 20.841], [7.578, 9.076, 22.978], [0.579, 3.832, 22.995], [2.326, 2.714, 22.699], [5.875, 4.76, 20.22], [7.575, 2.386, 24.515], [9.325, 1.239, 24.083], [9.328, 2.717, 22.702], [7.634, 8.434, 18.204], [8.342, 4.334, 17.137], [8.439, 2.298, 18.066], [7.578, 7.64, 24.511], [2.322, -0.01, 22.494], [9.332, 5.245, 22.513], [9.325, -0.008, 22.494], [2.33, 7.961, 22.691], [10.456, 6.567, 14.245], [0.576, 2.385, 24.516], [5.827, -0.012, 22.493], [8.456, 4.614, 14.612], [4.078, 3.829, 22.988], [5.39, 0.9, 20.666], [0.554, 3.973, 20.85], [6.543, 1.777, 17.804], [4.08, 7.642, 24.51], [2.286, 3.144, 20.218], [9.368, 8.814, 19.794], [8.657, 8.235, 16.562], [4.102, 0.249, 14.91], [2.652, 3.672, 18.281], [5.829, 6.492, 24.09], [3.801, 4.566, 15.826], [7.596, 3.95, 20.996], [4.373, 9.427, 20.728], [7.575, -0.056, 24.45], [4.082, 5.197, 24.462], [4.829, 8.311, 17.732], [2.758, 9.766, 18.45], [9.654, 6.731, 19.893], [4.079, 9.077, 22.974], [4.912, 5.059, 18.313], [7.591, 4.971, 18.828], [7.579, 5.198, 24.468], [9.138, 6.239, 16.772], [9.329, 7.963, 22.7], [0.608, 9.192, 20.762], [9.254, 4.801, 20.314], [5.829, 2.713, 22.696], [0.586, 5.198, 24.471], [2.325, 1.239, 24.082], [5.66, 0.09, 18.788], [5.972, 8.465, 19.51], [4.24, -0.131, 17.071], [7.702, 7.614, 14.873], [0.58, 9.079, 22.976], [0.574, -0.056, 24.451], [9.331, 6.496, 24.096], [2.226, -0.138, 20.325], [7.578, 3.831, 22.993], [2.03, 6.745, 19.057], [4.076, 2.386, 24.511], [0.583, 7.642, 24.509], [5.776, 6.71, 20.156], [1.291, 1.474, 19.838], [1.596, 6.458, 16.5], [6.376, 3.483, 16.792], [9.586, 2.759, 16.071], [4.193, 3.826, 17.29], [6.251, 0.27, 16.305], [10.114, 3.511, 14.35], [10.265, 8.304, 17.881], [3.601, 1.484, 20.638], [9.874, 1.087, 17.376], [4.356, 1.888, 17.287], [2.905, 7.796, 17.732], [8.361, 6.314, 13.59], [1.035, 1.148, 17.041], [6.038, 0.379, 14.321], [7.28, 5.751, 11.98], [7.057, 8.711, 11.531], [10.173, 3.643, 12.364], [10.073, 4.456, 18.411], [3.285, 9.026, 14.155], [2.945, 8.952, 16.085], [10.38, 9.273, 14.23], [7.55, 9.132, 20.724], [0.762, 7.918, 12.891], [9.605, 0.157, 18.895]]}, "run_times": ["melt and quench of 2 cells with the learned potential PET-MAD, 64 runs (170 atoms): 3,435 to 5,877 s each on 4 vCPUs (AMD EPYC, Intel Xeon).", "r²SCAN relaxation, 128 runs (170 atoms): 149 to 1,060 s each on 16 vCPUs (AMD EPYC, Intel Xeon).", "HSE06 single point, 3 runs (170 atoms): 478 to 799 s each on 16 vCPUs (AMD EPYC, Intel Xeon)."]}